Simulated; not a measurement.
{"step": "SiH4* → SiH3* + H*", "covered_by": "F*, 8 in the cell, or 7.1 a nm²", "face": "Mo(110)", "about": "Part of a network of reactions for the thermal atomic layer deposition of Mo on itself. The slab was cut from the crystal at rev-vdW-DF2's lattice (a = 3.149 Å), and is 6.7 Å thick, with its lowest 50% of atoms held. In rev-vdW-DF2's tests of this slab with Cl, CO and an adatom, a finer k-mesh than the energies' moved an energy of adsorption by up to 0.03 eV (1.5%), a wider cell (where the site was the same) by 0.02 eV (0.8%), and more held layers by 0.02 eV (0.9%), where the percentages are of those energies' mean size. ", "method": "Plane-wave PAW DFT in our DFT code. rev-vdW-DF2 made the structures and vibrations, from starts that learned potentials proposed, and r²SCAN+rVV10, optB88-vdW and RPBE are single points on those structures. optB88-vdW is close kin to rev-vdW-DF2, so their agreement shows little. RPBE has no dispersion, so it binds large fragments too weakly, to the slab and to each other. A star marks what is adsorbed. Energies are electronic, with no zero-point energy unless they say so. PET-MAD ran with D3 dispersion. The slab is Mo64, with its lowest 32 atoms held, in a cell of 1.12 nm² by 22.5 Å, with a dipole correction. Its k-mesh is 2×2 shifted for structures and 3×3 for energies, which are extrapolated from a Gaussian smearing of 0.2 eV. Each energy had a search for lower electronic states. rev-vdW-DF2's also tested for a magnet, and the other methods have spin only where it found one. In a bond or a structure the slab's atoms are marked (s) and the layer's (l), and z is from the slab's highest atom under the layer alone. Atoms count as bonded within 1.22 times the sum of their covalent radii plus 0.1 Å, and hollows of different stacking aren't told apart. Wavenumbers are with the slab held still, so by the reduced mass the stretch of a bond to one of its atoms is too low, by up to about half where that atom is much the lighter. The layer is held still too, so the stretch of a heavy atom's bond to one of its light atoms can be several times too low. The layer's copies are spectators, and whatever the equation names is added to them. Every structure has that same count, which stay whole on the slab but are arranged anew, and its energy is taken against the layer alone, as its own search arranged it, which needn't be the lowest way. What is added can squeeze the spectators into the rest of a small cell, which can cost more than on a wide face at this coverage. Only a metal atom that is added, bare or in a complex, may bond to spectators, and not if one of its ligands is their like. Any other bond to one counts as another species, and so as another step. Whether such a layer would form, or last at a process's temperature, isn't tested here. Each reactant and product is at its lowest found, in a cell of its own with the whole layer. But SiH4* was sought by landing the free molecule, so a lower form may lie behind a barrier. A path may pass through such a form, and the values still count from the given one.", "the_layer_alone_in_rev-vdW-DF2": {"copies_by_their_bonds": {"F to 2 Mo": 8}}, "search": "The learned potential PET-MAD began 18 scans and 40 guesses with the bonds half made, tried tops in 32 further arrangements of the spectators, and refined the lowest. DFT tried 3 of its lowest paths, and a lower one may exist. Moves between sites, of the spectators too, are taken to be faster than the step.", "known_errors": ["Against 15 barriers of small molecules on Ru, Rh, Ir and NiAl, derived from measurements (three are those of functionals that match molecular beams, one of them RPBE), the mean absolute error was 0.41 eV (46% of the mean size) in rev-vdW-DF2, 0.50 (55%) in r²SCAN+rVV10, 0.35 (39%) in optB88-vdW and 0.16 (18%) in RPBE. On average rev-vdW-DF2 put the 7 from the gas 0.56 eV (77%) too low, the 5 splittings on the surface 0.29 eV (31%) too low and the 3 recombinations 0.28 eV (22%) too high. In rev-vdW-DF2, 29 differences between them of over 0.2 eV (0.87 on average) were 58% off, and 86% had the right sign. So rev-vdW-DF2 missed our pass mark (0.2 eV and 25%, with differences under 50% off and 85% right in sign). RPBE met it. Trends between faces are barely tested. No measured case had a halogen, a precursor or a large ligand, or was on Mo or a silicide.", "That check is of clean faces. Among spectators only two values were checked, water's binding among O on Ru and CO's barrier to burning among O on Rh (with 0.44 of a layer, against the measured 0.5), and the mean absolute error was 0.18 eV (20% of the mean size) in rev-vdW-DF2, 0.33 (37%) in r²SCAN+rVV10, 0.18 (21%) in optB88-vdW and 0.27 (30%) in RPBE. These are too few for a pass.", "A lower arrangement may exist. A fragment that is no step's reactant has seldom had such a start.", "Of 161 random states and tops on covered faces, a search twice as long from another seed found one lower by over 0.1 eV for 29 (18%), by 1.12 eV at most, and only a higher one for 25. It found one for 1 of the 2 that had none.", "In 14 random cases with no spin in the narrower cells, VASP's r²SCAN+rVV10 gave the saddles' heights over their two ends within 0.008 eV of this program's on average (1.0% of their mean size), and 0.04 eV at worst."], "outcome": "The top is a saddle that was converged on DFT's forces, with a negative curvature along its mode. DFT relaxations from its two sides gave the structures before and after it. Those could stop at 0.05 eV/Å, so either may be a shelf and no true minimum.", "top_above_the_reactants_eV": {"covered": {"rev-vdW-DF2": 0.02, "r²SCAN+rVV10": 0.02, "optB88-vdW": 0.02, "RPBE": 0.03, "range": "0.01 eV, of values near zero (0.00 eV without RPBE)"}, "clean": {"rev-vdW-DF2": 0.0, "r²SCAN+rVV10": 0.0, "optB88-vdW": 0.0, "RPBE": 0.0}}, "top_above_the_free_molecule_eV": {"covered": {"rev-vdW-DF2": -1.78, "r²SCAN+rVV10": -2.49, "optB88-vdW": -1.53, "RPBE": -0.76, "range": "1.73 eV, 105% of their mean size (0.96 eV without RPBE)", "signs": "agree"}, "clean": {"rev-vdW-DF2": -2.45, "r²SCAN+rVV10": -2.78, "optB88-vdW": -2.26, "RPBE": -1.83}}, "top_above_the_products_eV": {"covered": {"rev-vdW-DF2": 0.25, "r²SCAN+rVV10": 0.2, "optB88-vdW": 0.23, "RPBE": 0.32, "range": "0.12 eV, 48% of their mean size (0.05 eV without RPBE)"}, "clean": {"rev-vdW-DF2": 0.37, "r²SCAN+rVV10": 0.4, "optB88-vdW": 0.36, "RPBE": 0.36}}, "reaction_energy_eV": {"covered": {"rev-vdW-DF2": -0.23, "r²SCAN+rVV10": -0.18, "optB88-vdW": -0.21, "RPBE": -0.29, "range": "0.11 eV, 48% of their mean size (0.05 eV without RPBE)", "signs": "agree"}, "clean": {"rev-vdW-DF2": -0.37, "r²SCAN+rVV10": -0.39, "optB88-vdW": -0.36, "RPBE": -0.36}}, "rise_of_the_top_from_the_clean_face_eV": {"rev-vdW-DF2": 0.66, "r²SCAN+rVV10": 0.29, "optB88-vdW": 0.74, "RPBE": 1.07, "range": "0.78 eV, 113% of their mean size (0.45 eV without RPBE)", "signs": "agree"}, "entrance": "PET-MAD pressed the molecule through the layer onto the slab and lifted it off in several ways, and DFT relaxed only the highest point of the lowest one or two, with the height of its centre held and springs that keep its bonds from stretching far, which can raise it. A point whose layer then moved by over 0.8 Å is passed over, so the easiest way in may be lower. It lay 3.3 Å from the slab, and at -0.19 eV against the free molecule in rev-vdW-DF2. So no clear barrier over the gas was seen, but the potential may hide one further in.", "rates": {"about": "By transition-state theory, at kT/h over the highest in free energy of the top and the two sides, with no tunnelling, diffusion or count of equivalent paths. Where two fragments meet, a constant is per site, and is to be multiplied by both coverages. The adsorbate's atoms vibrate harmonically on a rigid slab, with imaginary modes and those under 50 cm⁻¹ raised to that, which understates the entropy of what is loosely bound. They leave out the layer's own vibrations and the entropy of its arrangements.", "°C": [200, 300, 400], "forward": {"rev-vdW-DF2_zero_point_change_to_the_top_eV": -0.03, "rev-vdW-DF2_prefactor_over_the_top_at_300_°C_per_s": "5.7e+12", "log10_rate_constant_per_s": {"rev-vdW-DF2": [12.8, 12.8, 12.8], "r²SCAN+rVV10": [12.8, 12.8, 12.8], "optB88-vdW": [12.8, 12.8, 12.8], "RPBE": [12.7, 12.7, 12.8], "range": [0.1, 0.1, 0.0], "range_without_RPBE": [0.0, 0.0, 0.0]}}, "backward": {"rev-vdW-DF2_zero_point_change_to_the_top_eV": -0.02, "rev-vdW-DF2_prefactor_over_the_top_at_300_°C_per_s": "7.4e+12", "log10_rate_constant_per_s": {"rev-vdW-DF2": [10.4, 10.8, 11.2], "r²SCAN+rVV10": [10.9, 11.3, 11.5], "optB88-vdW": [10.5, 11.0, 11.3], "RPBE": [9.6, 10.2, 10.6], "range": [1.3, 1.1, 0.9], "range_without_RPBE": [0.5, 0.5, 0.3]}}, "from_the_gas": {"about": "Of an ideal gas that is trapped at every collision, and then either leaves or takes this step, on 15 sites a nm². It assumes a free way to where the path begins, which may be a ready hole in the layer, so the real chance may be orders of magnitude lower.", "collisions_per_site_and_s_at_10_Pa": [14000.0, 13000.0, 12000.0], "log10_chance_per_collision_if_the_way_in_is_free": {"rev-vdW-DF2": [0.0, 0.0, 0.0], "r²SCAN+rVV10": [0.0, 0.0, 0.0], "optB88-vdW": [0.0, 0.0, 0.0], "RPBE": [0.0, 0.0, 0.0], "range": [0.0, 0.0, 0.0], "range_without_RPBE": [0.0, 0.0, 0.0]}}}, "in_rev-vdW-DF2": {"apart": {"SiH4*": "Si to 3 Mo; H to 1 Mo (×3)", "H*": "H to 3 Mo", "SiH3*": "Si to 3 Mo; H to 1 Mo (×2)"}, "along_the_path": {"before": {"eV_against_the_top_on_the_structures_mesh": -0.02, "parting_Si1–H4_Å": 1.74, "bonded": "Si to 3 Mo; H to 1 Mo (×3)"}, "top": {"eV_against_the_top_on_the_structures_mesh": 0.0, "parting_Si1–H4_Å": 1.91, "bonded": "Si to 3 Mo; H to 1 Mo (×3)"}, "after": {"eV_against_the_top_on_the_structures_mesh": -0.21, "parting_Si1–H4_Å": 3.04, "bonded": "Si to 3 Mo; H to 1 Mo (×2); H to 3 Mo"}}, "at_the_top": {"bonds_to_the_slab_Å": {"Si1–Mo(s)": [2.49, 2.52, 2.62], "H2–Mo(s)": [1.84], "H4–Mo(s)": [1.8], "H5–Mo(s)": [1.87]}, "own_bonds_Å": {"Si1–H2": 1.71, "Si1–H3": 1.49, "Si1–H5": 1.71}, "bader_charge_e": -0.64, "bader_charges_e": {"Si1": 1.4, "H2": -0.52, "H3": -0.6, "H4": -0.38, "H5": -0.53}, "work_function_eV": {"the_layer_alone": 5.54, "with_it": 4.99}, "wavenumbers_cm-1": "297i 187 229 345 396 544 573 636 681 1094 1133 1394 1491 1608 2163", "to_the_nearest_spectators_Å": ["H4–F(l) 3.11", "H4–F(l) 3.19", "H2–F(l) 3.29"], "structure_Å": "Si1 0.00 0.00 1.84; H2 1.23 1.18 1.77; H3 0.08 -0.18 3.31; H4 -1.26 -1.41 1.60; H5 -1.36 1.03 1.83; Mo(s) -0.51 -1.57 -0.03; Mo(s) -1.46 1.10 -0.04; Mo(s) 1.30 1.03 -0.07; F(l) -3.62 -3.43 1.49; F(l) -4.35 -0.65 1.45; F(l) 1.97 4.37 1.45"}}, "notes": ["The clean face's top is no saddle."], "doubts": ["Some of these results are doubtful; see the notes after them."], "notes_on_the_results": {"doubts": ["In rev-vdW-DF2 1 of 5 starts of SiH4* didn't stay as they were. The lowest of those became SiH3* + H*, 0.18 eV below the given state, which may be short-lived.", "On PET-MAD 36 of 56 starts of SiH4* broke up, so it may split where it reaches the slab, as most of those starts put it in a ready hole in the layer. Its state is only the lowest that stayed whole.", "In rev-vdW-DF2 1 of 2 starts of SiH4* on the clean face didn't stay as they were. The lowest of those became SiH3* + H*, 0.32 eV below the given state, which may be short-lived.", "On PET-MAD 29 of 32 starts of SiH4* on the clean face broke up, so it may split as it lands. Its state is only the lowest that stayed whole.", "In rev-vdW-DF2 1 of 4 starts of SiH3* didn't stay as they were. The lowest of those became SiH2* + H*, 0.25 eV below the given state, which may be short-lived."]}, "run_times": ["a search for a fragment's layers with the learned potential PET-MAD (90 atoms): 5,253 s on 16 vCPUs (AMD EPYC).", "anneals by molecular dynamics, and relaxations with a learned potential, and not DFT (72 atoms): 98 s on one shared H100.", "relaxations with a learned potential, and not DFT (72 atoms): 1 s on one shared H100.", "rev-vdW-DF2 relaxation of a slab in our DFT code, 5 runs (72 atoms): 40 to 70 s each on 16 vCPUs (AMD EPYC).", "rev-vdW-DF2 single point on a slab in our DFT code, with a search for lower electronic states, 3 runs (72 to 77 atoms): 21 to 308 s each on 16 vCPUs (AMD EPYC).", "a search for a fragment's poses with the learned potential PET-MAD (69 atoms): 153 s on 16 vCPUs (AMD EPYC).", "a search for a step's saddles with the learned potential PET-MAD, 2 runs (69 to 77 atoms): 447 to 756 s each on 16 vCPUs (AMD EPYC).", "a search for a fragment's poses among spectators with the learned potential PET-MAD (77 atoms): 476 s on 16 vCPUs (Intel Xeon).", "rev-vdW-DF2 search for a saddle and its ends in our DFT code, with the learned potential PET-MAD choosing the steps (77 atoms): 3,825 s on 16 vCPUs (Intel Xeon).", "r²SCAN+rVV10 single point on a slab in our DFT code, with a search for lower electronic states, 2 runs (72 to 77 atoms): 111 to 255 s each on 16 vCPUs (AMD EPYC, Intel Xeon).", "optB88-vdW single point on a slab in our DFT code, with a search for lower electronic states, 2 runs (72 to 77 atoms): 48 to 122 s each on 16 vCPUs (AMD EPYC, Intel Xeon).", "RPBE single point on a slab in our DFT code, with a search for lower electronic states, 2 runs (72 to 77 atoms): 32 to 40 s each on 16 vCPUs (AMD EPYC).", "rev-vdW-DF2 force constants of an adsorbate by finite differences in our DFT code (77 atoms): 767 s on 16 vCPUs (AMD EPYC)."]}